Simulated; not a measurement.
{"formula": "Ni4GeVO8", "space_group": "I-4m2", "property": "band gap and magnetic moments under pressure", "method": {"name": "r²SCAN+U (U = 2.4 eV on Ni and 1 eV on V), from cells of slightly less and more volume with the shape and atoms relaxed, at 0 K", "program": "dft", "known_error": "In our tests of r²SCAN on nine mostly stiff crystals without moments, the gap's dE/d ln V was on average 1.0 eV from the measured one and its dE/dP 7 meV per GPa, though a soft crystal's error per GPa can be many times that, and those tests say nothing of a magnet's slopes."}, "notes": ["The remaining notes are on the crystal's structure and ground state.", "In our tests on oxides, the gap in r²SCAN with a U missed measured ones by 0.5 eV on average, and was about as often too wide as too narrow.", "r²SCAN+U can choose the wrong magnetic order, or give one to a crystal that really has none.", "With a U, an order of the d orbitals can distort a crystal far more than it really does."], "caution": "Some of these results are doubtful; see the notes after them.", "structure": {"cell": {"a": 5.819, "c": 8.326}, "sites": [["Ni", "8i", 0.249, 0, 0.3756], ["Ge", "2a", 0, 0, 0], ["V", "2c", 0, 0.5, 0.25], ["O", "8i", 0.2482, 0, 0.1257], ["O", "8i", 0.2491, 0, 0.6223]], "relaxed_in": "r²SCAN+U (U = 2.4 eV on Ni and 1 eV on V)", "starting_structure": "a guess, made by putting other elements into another crystal's structure, and relaxing or resizing it with learned potentials"}, "values": {"gap_slope_with_pressure_meV_per_GPa": 0.3, "gap_slope_with_log_volume_eV": -0.06, "least_direct_gap_slope_with_log_volume_eV": -0.48, "log_moment_slope_with_log_volume": 0.12, "hydrostatic_bulk_modulus_GPa": 204}, "ground_state": {"method": "r²SCAN+U", "program": "dft", "energy_above_hull_meV_per_atom": 8, "band_gap_eV": 1.09, "magnetic_order": "antiferromagnetic", "kind_of_order_is_decided_in_this_method": false}, "notes_on_the_results": {"notes": ["With 2% less and more volume (steps of 0.02 in ln V), and the shape and atoms relaxed, in the same magnetic order, the pressure changes by +4.25 and −3.89 GPa, which is a bulk modulus of 204 GPa. Each 1% of volume changes a by 0.34% and c by 0.33%.", "The r²SCAN+U gap changes by +1 meV when squeezed and by −2 meV when stretched, so dE/d ln V is −0.06 eV and dE/dP is 0.3 meV per GPa.", "The least direct gap changes by +9 meV when squeezed and by −10 meV when stretched, so its dE/d ln V is −0.48 eV and its dE/dP is 2.4 meV per GPa.", "The integral of the spin density's size, which is 0.62 μB per atom, changes by −0.24% when squeezed and by +0.23% when stretched, so d ln m/d ln V is 0.12.", "A slope of under 1 eV in the volume is within the method's error, so even its sign is unsure.", "The remaining notes are on the crystal's structure and ground state.", "The crystal's structure is within 0.1 Å of space group F-43m.", "The crystal's relaxation began in space group F-43m with 14 atoms in the primitive cell, and didn't keep that symmetry.", "The magnetic order is undecided, since the states that were compared may fill their orbitals differently."]}, "run_times": {"this_property": ["r²SCAN+U relaxation in a fixed cell, 6 runs (28 atoms, 150 k-points, spin-polarised): from 34 s (1 step) to 68 s (3 steps) on 16 vCPUs (AMD EPYC), summing to 5.1 min.", "r²SCAN+U single point with band energies, 3 runs (28 atoms, 150 k-points, bands at 41 k-points, spin-polarised): 43 to 54 s each on 16 vCPUs (AMD EPYC), summing to 2.5 min.", "Together these used 2.0 vCPU-hours."]}}